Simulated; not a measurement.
{"formula": "Na4Cr3VSe8", "space_group": "R-3m", "property": "orbital make-up of the electronic states", "method": {"name": "r²SCAN, with Löwdin's projections of the states", "program": "our DFT code", "known_error": "In our tests on 61 crystals, our DFT code and VASP agreed within 0.05 eV on a centre and 1 point on a share nine times in ten, but another choice of orbitals often changes a share by 10 to 60% of itself, and typically moves a centre by 0.1 eV, or by 0.3 for an early metal's d and 0.7 for a metal's p."}, "notes": ["Our DFT code projects the states on free atoms' orbitals, made orthogonal by Löwdin's method, and our own script averages over energy, so counts and shares are approximate.", "A shell's centre is the mean energy of the middle 80% of its filled states, over all its element's atoms, and its marks are the means around their 10% and 90% points. Its count includes its share of the bonds, so a formally empty shell has one too.", "Energies are from the valence-band top, and states are counted down to −17 eV. A shell may have gaps between its marks, so its centre is a mean and needn't be a level. Weight in a distant band can pull a mark far out, and the centre too.", "The shares of the highest filled and the lowest empty state are means over any states that are degenerate with them. Those within 0.3 eV can differ, since a flatter band nearby can outweigh that state.", "The rest of the states lies in shells that aren't named, such as most elements' outer s, or in no orbital, as between the atoms. Most metals' empty p shells aren't projected on, so their neighbours' counts and shares take in part of that weight.", "These states are calculated without spin–orbit coupling, which would split Se 4p.", "The remaining notes are on the crystal's structure and ground state.", "r²SCAN can choose the wrong magnetic order, or give one to a crystal that really has none."], "caution": "The crystal's structure or ground state is in some doubt; see the notes after the results.", "structure": {"cell": {"a": 7.527, "c": 20.358}, "sites": [["Na", "3a", 0, 0, 0], ["Na", "9e", 0.5, 0, 0], ["Cr", "9d", 0.5, 0, 0.5], ["V", "3b", 0, 0, 0.5], ["Se", "6c", 0, 0, 0.234], ["Se", "18h", 0.1656, 0.8344, 0.0985]], "relaxed_in": "r²SCAN", "starting_structure": "a calculated one from the Alexandria database"}, "values": {"filled_shells": {"Cr 3d": {"electrons_per_atom": 4.7, "centre_eV": -2.15, "lower_mark_eV": -4.4, "upper_mark_eV": -1.0}, "V 3d": {"electrons_per_atom": 3.6, "centre_eV": -1.54, "lower_mark_eV": -4.2, "upper_mark_eV": -0.1}, "Se 4p": {"electrons_per_atom": 4.9, "centre_eV": -2.66, "lower_mark_eV": -4.3, "upper_mark_eV": -0.9}}, "shares_within_0.3_eV_of_the_valence_band_top_percent": {"V 3d": 46, "Se 4p": 45, "Cr 3d": 6, "the rest": 3}, "shares_within_0.3_eV_of_the_conduction_band_bottom_percent": {"V 3d": 76, "Se 4p": 14, "Cr 3d": 7, "the rest": 3}, "shares_of_the_highest_filled_state_percent": {"V 3d": 63, "Se 4p": 30, "Cr 3d": 6, "the rest": 1}, "shares_of_the_lowest_empty_state_percent": {"V 3d": 84, "Cr 3d": 10, "Se 4p": 2, "the rest": 4}, "other_spins_edge_below_the_valence_band_top_eV": 0.18, "other_spins_edge_above_the_conduction_band_bottom_eV": 1.1, "top_and_bottom_have_opposite_spins": false}, "ground_state": {"method": "r²SCAN", "program": "our DFT code", "energy_above_hull_meV_per_atom": 2, "magnetic_order": "ferromagnetic", "kind_of_order_is_decided_in_this_method": false}, "notes_on_the_results": {"notes": ["The remaining notes are on the crystal's structure and ground state.", "Without a U, the gap in r²SCAN of a compound with moments on an open d shell can be several times too narrow."]}, "run_times": {"this_property": ["Our DFT code, r²SCAN single point with density of states (32 atoms, 48 k-points, 280-point k-mesh for the density of states, spin-polarised): 19 min on 16 vCPUs (Intel Xeon).", "Our DFT code, r²SCAN single point with density of states (32 atoms, 120 k-points, 280-point k-mesh for the density of states, spin-polarised): 25 min on 32 vCPUs (Intel Xeon).", "Our DFT code, r²SCAN single point with density of states, with its SCF unconverged (32 atoms, 120 k-points, 280-point k-mesh for the density of states, spin-polarised): 50 min on 16 vCPUs (Intel Xeon).", "Together these used 32 vCPU-hours."]}}